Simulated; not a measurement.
{"material": "amorphous Sc₂O₃", "nominal_atomic_percent": {"O": 60.0, "Sc": 40.0}, "how_its_cells_were_made": "The learned potential PET-MAD-S 1.6 cooled 6 melts of about 100 atoms (starting temperature 3000 to 3700 K) at 81 to 620 K/ps, with its pressure corrected to DFT's, to 45% of their starting temperature, and then to 300 K in a few ps. VASP, in r²SCAN+rVV10 without spin, then relaxed each glass's atoms and volume at 0 K. Springs kept the hot anions from pairing. So fast a quench leaves more disorder than a real glass has, and the composition may really crystallise or unmix.", "cell": "Number 4 of 6. One cell's values scatter about the glass's.", "atoms_in_the_cell": {"O": 60, "Sc": 40}, "structure": {"method": "A learned potential's quench, last relaxed in r²SCAN+rVV10 by our DFT code.", "cubic_cell_side_angstrom": 10.676, "positions_angstrom": {"O": [[2.76, 4.63, 8.99], [7.79, 2.68, 5.1], [7.65, 3.08, 8.37], [3.46, 4.23, 3.43], [6.31, 6.96, 4.66], [2.17, 3.7, 6.21], [1.49, 6.74, 2.82], [2.0, 9.46, 2.02], [5.7, 1.85, 3.39], [8.51, 8.97, 10.63], [1.26, 0.77, 6.92], [0.09, 7.21, 10.55], [9.33, 1.66, 10.21], [4.31, 1.39, 5.99], [9.7, 6.72, 2.35], [6.52, 2.72, 0.92], [9.19, 8.8, 5.3], [2.64, 6.86, 0.29], [10.3, 4.48, 10.07], [8.22, 0.93, 2.44], [3.45, 6.45, 5.55], [1.6, 4.15, 1.16], [1.45, 9.47, 4.85], [7.43, 8.64, 2.75], [0.87, 6.57, 5.33], [0.35, 8.49, 7.57], [5.23, 7.74, 10.48], [8.47, 7.98, 7.63], [2.23, 1.53, 4.29], [3.15, 9.75, 10.27], [0.16, 5.72, 7.77], [0.43, 10.1, 9.87], [6.19, 5.17, 9.65], [8.99, 5.79, 4.77], [6.65, 4.74, 3.25], [10.12, 0.72, 4.73], [3.46, 1.72, 1.2], [9.29, 0.12, 7.56], [4.13, 7.09, 2.88], [4.25, 4.72, 0.62], [5.04, 6.1, 7.75], [7.28, 6.45, 1.23], [5.0, 2.65, 9.15], [7.64, 5.31, 7.14], [6.8, 10.13, 4.87], [2.67, 7.07, 8.3], [6.81, 0.82, 7.2], [8.96, 3.98, 1.67], [10.06, 9.68, 2.33], [5.36, 4.11, 5.76], [5.1, 9.65, 2.01], [4.04, 9.02, 5.02], [10.17, 2.86, 7.31], [1.55, 2.0, 9.88], [0.53, 3.6, 3.88], [6.74, 0.15, 0.2], [3.26, 9.53, 7.45], [8.6, 6.31, 9.42], [0.72, 1.46, 1.82], [6.03, 8.54, 7.52]], "Sc": [[3.68, 3.05, 5.17], [9.68, 8.31, 9.19], [1.22, 5.71, 9.69], [6.2, 4.73, 0.93], [0.06, 5.52, 3.74], [3.69, 8.52, 1.03], [2.02, 8.93, 8.77], [2.95, 10.64, 5.88], [6.11, 1.29, 5.29], [5.81, 4.14, 7.94], [10.44, 2.98, 0.69], [0.15, 1.19, 8.67], [2.03, 5.6, 6.84], [10.63, 9.98, 6.22], [7.51, 9.58, 6.8], [0.88, 0.06, 3.33], [9.15, 5.84, 0.58], [0.68, 2.43, 5.59], [5.6, 8.74, 3.82], [2.91, 5.59, 1.86], [2.09, 2.8, 2.64], [8.59, 10.05, 3.75], [8.97, 0.09, 0.74], [9.22, 4.57, 8.36], [5.35, 1.02, 1.65], [6.76, 1.8, 9.68], [7.6, 2.77, 2.78], [4.83, 5.67, 4.24], [3.3, 3.1, 10.19], [6.91, 6.85, 8.38], [6.71, 8.69, 0.78], [2.43, 7.75, 4.33], [0.43, 8.07, 1.65], [8.45, 1.89, 6.92], [9.8, 7.07, 6.33], [7.81, 6.69, 3.17], [4.3, 7.88, 6.9], [1.94, 0.37, 0.43], [4.2, 6.15, 9.64], [7.35, 4.66, 5.28]]}}, "density": {"method": "The volume that VASP's r²SCAN+rVV10 gave after the learned potential's quench.", "known_error": "It was 4% from the measured density (root mean square) in 45 oxide glasses and dense films.", "g_per_cm3": 3.76}, "thermal_conductivity": {"method": "Calculated by the harmonic theory of Allen and Feldman, in r²SCAN+rVV10 without spin, by our plane-wave PAW DFT code. That relaxed the cell's atoms again at its volume, to 0.003 eV/Å, and found its force constants by perturbation theory, at 500 eV and Γ. They were interpolated to 4×4×4 wavevectors, with the long-ranged forces of the Born charges. A mode's diffusivity sums its couplings to the others by the heat flux, and we gave that sum's delta function a Gaussian's standard deviation of 1.2 meV, which is four spacings of the lower half of the modes. The modes have Bose–Einstein statistics, and the structure is frozen at every temperature. Anharmonicity, the long free paths of sound waves, any electrons' heat and a film's interfaces are left out.", "known_error": "It usually reads low, and it failed its check on films. For about 55 bulk oxide glasses at room temperature, it gave a median 0.8 of the measured value, and 0.65 to 1.1 for eight in ten. About a quarter of those were measured as diffusivities, which we multiplied by our own heat capacities. For 19 oxide and nitride films the median was 0.8 too, but that range was 0.5 to 1.6, and it predicted the changes between one laboratory's films no better than assuming none. In–Zn and In–Ga–Zn oxides read 0.45 to 0.75, and no oxide of Hf or Zr could be checked. Other temperatures are nearly unchecked, and the cold values can be much lower still, as Si₃N₄'s was at 100 K.", "cautions": ["Some of these results are doubtful; see the notes after them."], "at_300_k_w_per_m_k": 1.3, "along_x_y_and_z_at_300_k_w_per_m_k": [1.3, 1.31, 1.27], "by_temperature_w_per_m_k": {"100 K": 0.579, "150 K": 0.869, "200 K": 1.07, "250 K": 1.21, "300 K": 1.3, "400 K": 1.41, "500 K": 1.46, "600 K": 1.5}, "notes_on_the_results": {"cautions": ["In this cell, some interpolated modes away from Γ are imaginary, and are left out.", "In this cell, halving or doubling the Gaussian changes the value at 100 K by 12%."]}}, "dielectric_response": {"method": "Perturbation theory in r²SCAN+rVV10 by our DFT code, on a shifted 2×2×2 mesh, with the ions' part from the harmonic modes at Γ. One soft mode can dominate that part in a cell.", "known_error": "These weren't themselves checked against measurements. In 356 oxide cells both constants were a median 2% above those of a method in VASP, whose static constant erred by about 25% against measured oxides. That one was 1.6 to 1.8 times too high for five of nine films with much La or Zr, and only 0.4 to 0.6 of the four highest measured constants, those of Nb₂O₅, SrTa₂O₆, LaLuO₃ and a bismuth borate.", "electronic_dielectric_constant": 4.28, "static_dielectric_constant": 20.5, "mean_born_charges_e": {"O": -2.48, "Sc": 3.72}}, "notes_on_the_results": {"remarks": ["5 of the 6 melts showed Bragg peaks at first, and ended amorphous only when cooled again, faster."]}, "run_times": ["r²SCAN+rVV10 relaxation, perturbation theory with a field and Allen–Feldman sums in our DFT code (100 atoms): 555 s on 16 vCPUs (AMD EPYC)."]}